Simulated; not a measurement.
{"formula": "Cu6AgGa6", "space_group": "Immm", "property": "electric field gradients and quadrupole couplings", "method": {"name": "r²SCAN", "program": "dft", "known_error": "In our tests on 74 crystals, 83 quadrupole couplings of various elements lay typically 10% from the measured ones, and within 25% four times in five, though small ones can be far off."}, "notes": ["The gradients are for atoms at rest. Vzz is the tensor's principal value of largest size. A coupling is the size of eQVzz/h, for the isotope's tabulated quadrupole moment Q (Stone, IAEA, INDC(NDS)-0833, 2021). A site's number counts its element's sites in the structure's order."], "caution": "Some of these results are doubtful; see the notes after them.", "structure": {"cell": {"a": 5.021, "b": 8.243, "c": 8.824}, "sites": [["Cu", "4g", 0, 0.2471, 0], ["Cu", "8k", 0.25, 0.25, 0.25], ["Ag", "2b", 0, 0.5, 0.5], ["Ga", "4h", 0, 0.1527, 0.5], ["Ga", "4i", 0, 0, 0.1708], ["Ga", "4j", 0.5, 0, 0.3393]], "relaxed_in": "r²SCAN", "starting_structure": "a calculated one from the Alexandria database"}, "values": {"sites": {"Cu1": {"Vzz_1e21_V_per_m2": -3.14, "asymmetry": 0.03, "Vzz_axis": "along c", "isotope": "63Cu", "quadrupole_coupling_size_MHz": 16.7, "highest_NQR_line_MHz": 8.36}, "Cu2": {"Vzz_1e21_V_per_m2": -3.01, "asymmetry": 0.87, "Vzz_axis": "at 29° to its shortest bond (to Cu)", "isotope": "63Cu", "quadrupole_coupling_size_MHz": 16.0, "highest_NQR_line_MHz": 8.95}, "Ag": {"Vzz_1e21_V_per_m2": -0.73, "asymmetry": 0.17}, "Ga1": {"Vzz_1e21_V_per_m2": -4.66, "asymmetry": 0.04, "isotope": "69Ga", "quadrupole_coupling_size_MHz": 19.3, "highest_NQR_line_MHz": 9.63}, "Ga2": {"Vzz_1e21_V_per_m2": -8.43, "asymmetry": 0.22, "isotope": "69Ga", "quadrupole_coupling_size_MHz": 34.8, "highest_NQR_line_MHz": 17.6}, "Ga3": {"Vzz_1e21_V_per_m2": -8.13, "asymmetry": 0.32, "isotope": "69Ga", "quadrupole_coupling_size_MHz": 33.6, "highest_NQR_line_MHz": 17.1}}}, "ground_state": {"method": "r²SCAN", "program": "dft", "energy_above_hull_meV_per_atom": 45, "magnetic_order": "none"}, "notes_on_the_results": {"notes": ["By Löwdin's projections, Cu1's d orbitals hold 9.72 electrons, and dxy + dx²−y² − (dxz + dyz)/2 − dz² is −0.01, with z along the axis of Vzz; Cu2's d orbitals hold 9.72 electrons, and dxy + dx²−y² − (dxz + dyz)/2 − dz² is 0.00, with z along the axis of Vzz. These counts move charge from anions to cations, so they compare only between sites with like neighbours, and to about 0.03 electron. A positive imbalance makes Vzz more positive, but uneven p orbitals, which aren't counted, often outweigh it.", "At Ag, Ga1, Ga2 and Ga3, a coarser mesh of k-points may change the gradient by up to a quarter, or by 0.04 × 10²¹ V/m² where it is small.", "Where the asymmetry is near 1, Vzz's sign and axis say little."]}, "run_times": {"this_property": ["r²SCAN single point with electric field gradients, 2 runs (13 atoms): 15 s (500 k-points) and 28 s (1,215 k-points) on 16 vCPUs (AMD EPYC).", "r²SCAN single point (13 atoms, 500 k-points): 19 s on 16 vCPUs (AMD EPYC).", "Together these used 17 vCPU-minutes."]}}